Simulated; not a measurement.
{"formula": "RbCdClF2", "space_group": "P4mm", "property": "spin–orbit splittings at the band edges", "method": {"name": "r²SCAN with spin–orbit coupling", "program": "dft", "known_error": "In our tests on 11 semiconductors with no atom heavier than tellurium, r²SCAN's split-off energies were typically 5% under the measured ones (in Carrier and Wei, arXiv:cond-mat/0403409), while its gaps are usually too narrow, and its spin splittings have had only one test against measurement (Sakano et al., arXiv:1205.3005)."}, "notes": ["The bands, and so the gap, were made self-consistent with spin–orbit coupling, with no atom moved.", "Coordinates of k are in the reciprocal axes of the conventional cell.", "The remaining notes are on the crystal's structure and ground state.", "The gap of a halide in r²SCAN is typically 25 to 35% too narrow, by our tests."], "structure": {"cell": {"a": 4.273, "c": 6.203}, "sites": [["Rb", "1a", 0, 0, 0], ["Cd", "1b", 0.5, 0.5, 0.3938], ["Cl", "1b", 0.5, 0.5, 0.7947], ["F", "2c", 0.5, 0, 0.2947]], "relaxed_in": "r²SCAN", "starting_structure": "a calculated one, made by putting other elements into a structure from the Materials Project or the Crystallography Open Database and relaxing it with the learned potential PET-OMat"}, "values": {"r²SCAN_gap_without_the_coupling_eV": 4.05, "r²SCAN_gap_with_the_coupling_eV": 4.01, "valence_top_at": "near k = (0, 0, 0.42)", "conduction_bottom_at": "Γ", "valence_spin_splitting_meV": 0, "valence_spin_splitting_coefficient_α_eV_Å": "under 0.05", "conduction_spin_splitting_meV": 0, "conduction_spin_splitting_coefficient_α_eV_Å": "under 0.05"}, "ground_state": {"method": "r²SCAN", "program": "dft", "energy_above_hull_meV_per_atom": 53, "magnetic_order": "none"}, "notes_on_the_results": {"notes": ["Without the coupling, neither edge is a threefold level that lies clear of the other bands, so no split-off energy is given.", "Spins at the valence edge: the band's two branches lie within 1 meV of each other. Near Z they have no splitting that is linear in k, or one with a coefficient under 0.05 eV Å.", "Spins at the conduction edge: the band's two branches lie within 1 meV of each other. Near Γ they have no splitting that is linear in k, or one with a coefficient under 0.05 eV Å. The fit gives about 0.019, which is too small to be resolved here."]}, "run_times": {"this_property": ["r²SCAN+SOC single point with band energies (5 atoms, 96 k-points, with a search for the band edges over many further k-points): 12 s on 16 vCPUs (Intel Xeon)."]}}